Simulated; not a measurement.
{"material": "amorphous SiO₂/largely crystalline HfO₂ with an oxide layer of 75% Sr and 25% Zr", "family": "dipole layers between amorphous silica and largely crystalline hafnia", "design": {"dopant": "Sr", "codopant": "Zr", "share": 25}, "added_cations_1e14_per_cm2": {"Sr": 5.44, "Zr": 1.81}, "method": "Learned potentials made this structure. NEP89 quenched the two films, and PET-MAD relaxed them, and then, with every mass set to 25 u, melted the middle of the stack at 5000 K, held it at 3200 K for 4.5 ps, cooled it to 1400 K in 9 ps and then to 100 K, and relaxed it. r²SCAN at 500 eV (PAW, Γ point, dipole correction) then relaxed it for up to 12 steps, towards 0.12 eV/Å. Atoms tagged 0 stayed where the potentials put them, and those tagged 2 moved as one body. The undoped stacks' and crystalline oxides' values were calculated beforehand in the DFT code, with the same PAW files. A threshold shift is the vacuum step of a blank, which is the same stack with a layer of HfO₂, less this stack's.", "check_against_measurements": "This method missed its check: for six elements, differences between mean shifts were 0.32 V off, where 0.25 was allowed and predicting no change gives 0.44. That supports a large change's direction, and not its size. The other quantities are unchecked. Measured with Sr alone, in other stacks: the most negative of five caps of unknown dose (Kirsch et al., Applied Physics Letters, 2008), whose shifts were 0.25 to 0.6 V in size (Sivasubramani et al., VLSI Symposium 2007). No measured shift was compared for Zr.", "limits": "There is no silicon channel, gate metal or fixed charge, and the layer was put at the interface by hand. The potentials have no explicit long-range electrostatics. PET-MAD's energies favour large dipoles more than r²SCAN's do, so it probably exaggerates differences between layers. The slab's free faces can set its gap. The melt's height is fixed by an assumed volume for each oxide, which the added thickness mostly repeats.", "note": "This is one small glass. Its step scatters from glass to glass by 0.6 to 1.2 V, depending on the layer, so only the mean of many is a prediction. A state's shares are as the DFT code divides it among the atoms, and another division would give other shares.", "zero_of_the_shifts": "The blank only adds HfO₂ to HfO₂, which should shift nothing, yet its vacuum step lies 0.26 ± 0.05 V from that of the stack with no layer, for an unknown cause. So the zero of these shifts is unsure by about that much, and those from the blank were mostly more negative than the measured ones.", "threshold_shift_of_all_cells_V": {"mean": -1.057, "standard_error": 0.075, "cells": 128, "mean_from_the_stack_with_no_layer": -0.793}, "r2SCAN": {"vacuum_step_hafnia_less_silica_eV": 1.528, "slab_gap_eV": 2.593, "highest_filled_state_shares": {"Si": 0.0, "O": 0.95, "Hf": 0.04, "Zr": 0.0, "Sr": 0.0}, "lowest_empty_state_shares": {"Si": 0.32, "O": 0.65, "Hf": 0.0, "Zr": 0.0, "Sr": 0.02}, "threshold_shift_V": -2.776, "largest_force_left_eV_per_angstrom": 0.079, "dopants": {"Sr": {"effective_coordination_number": 4.62, "oxygen_bond_angstrom": 2.472, "share_of_its_oxygens_on_Si": 0.57, "share_of_its_oxygens_on_Hf": 0.43}, "Zr": {"effective_coordination_number": 5.18, "oxygen_bond_angstrom": 2.091, "share_of_its_oxygens_on_Si": 0.18, "share_of_its_oxygens_on_Hf": 0.73}}, "Si_O_Si_bridges": 43, "oxygens_on_one_Si": 10, "O_O_bonds": 0}, "structure_from_the_learned_potentials": {"cell_angstrom": [10.5, 10.5, 29.0], "elements": "Si O O O O O O Si O Si O O Si O Si Si O O O O O O O Si O Si Si Si O Si O O Si O Si O O O Si Si O O O O O O Si Si O O O O O O Si Si O O O O O Si Si O O O O Si O Si O Si Hf O O Hf O O Hf Hf Hf O O Hf O O Hf O O O O O O Hf Hf O O Hf O O O O O O O O Hf O O Hf O O Hf Hf O O Hf O O O O O O Hf O Hf O O O Hf O O O Hf Hf Hf Hf O O O O O Hf Hf Zr Sr Zr Sr O O Sr O O Sr O O Sr Sr O O O O", "tags": "111010101010111010011001010101100011111010010110000111001101001101000001211112221112221121212212111211121112221221221211222121111212212121212222111111111111111111", "positions_angstrom": [[8.181, 4.475, 11.704], [2.818, 6.4, 10.174], [4.427, 5.776, 18.082], [4.388, 4.452, 6.047], [8.256, 5.498, 12.936], [7.135, 4.186, 5.98], [9.749, 4.047, 11.481], [8.097, 5.47, 6.355], [7.338, 3.069, 11.838], [2.338, 1.19, 5.791], [6.094, 1.429, 9.774], [5.652, 2.505, 7.424], [5.49, 7.983, 9.616], [7.692, 5.329, 10.408], [0.38, 3.703, 12.681], [0.326, 8.301, 8.416], [7.774, 8.8, 12.405], [5.387, 7.601, 8.024], [7.51, 8.94, 6.958], [8.095, 0.639, 11.061], [2.946, 3.994, 16.429], [2.685, 3.723, 7.759], [7.8, 0.941, 7.548], [9.655, 6.284, 13.314], [9.202, 10.196, 5.402], [7.384, 2.025, 10.56], [0.176, 9.542, 5.734], [4.435, 7.096, 14.018], [9.549, 5.746, 5.654], [3.178, 3.001, 11.383], [0.284, 5.12, 13.632], [5.148, 8.707, 5.763], [6.307, 1.23, 8.196], [0.181, 9.492, 7.348], [2.676, 8.038, 10.039], [4.73, 8.692, 14.213], [10.091, 8.346, 9.845], [4.115, 8.768, 10.097], [7.434, 4.608, 8.988], [5.132, 10.328, 6.019], [0.024, 2.471, 13.565], [1.743, 5.409, 5.819], [5.978, 4.854, 8.261], [10.267, 7.081, 12.044], [0.517, 6.892, 7.626], [3.212, 2.23, 9.897], [4.068, 5.939, 11.197], [0.481, 6.482, 6.052], [0.49, 7.967, 5.266], [2.345, 2.781, 5.334], [3.814, 0.568, 5.474], [6.729, 8.94, 9.994], [1.932, 8.481, 8.724], [0.828, 2.693, 9.091], [2.765, 4.144, 6.189], [6.256, 7.944, 6.694], [7.89, 3.061, 9.338], [5.387, 6.622, 10.524], [8.501, 5.274, 7.931], [3.543, 2.076, 12.614], [6.557, 0.323, 5.356], [7.849, 10.387, 6.287], [7.023, 9.809, 11.38], [1.827, 8.569, 11.305], [1.267, 0.123, 5.162], [4.162, 4.339, 11.232], [5.297, 0.058, 7.645], [2.272, 2.344, 8.504], [1.971, 1.234, 7.375], [5.749, 4.013, 6.87], [7.004, 6.656, 6.075], [0.16, 8.555, 11.443], [9.991, 2.22, 23.403], [4.636, 0.359, 19.712], [7.183, 4.021, 20.178], [0.432, 5.73, 19.665], [9.65, 2.234, 18.139], [3.594, 3.969, 23.83], [2.151, 7.468, 22.308], [4.742, 5.717, 23.396], [3.159, 3.894, 18.407], [9.977, 7.475, 19.675], [4.672, 3.998, 19.896], [9.99, 5.72, 23.412], [5.991, 5.718, 21.811], [6.033, 0.467, 23.777], [0.552, 2.207, 19.713], [1.881, 3.938, 20.097], [8.842, 7.471, 23.838], [10.384, 9.801, 12.323], [8.845, 0.476, 23.838], [1.91, 0.469, 20.126], [8.843, 3.968, 23.833], [4.74, 9.215, 23.402], [0.496, 9.254, 19.627], [0.741, 9.213, 21.826], [7.166, 2.236, 18.25], [8.468, 3.913, 18.54], [9.841, 3.975, 20.029], [0.784, 3.971, 23.776], [4.598, 7.424, 20.106], [3.715, 6.478, 15.318], [9.733, 9.6, 18.0], [3.269, 9.216, 22.014], [7.113, 7.486, 20.024], [2.072, 9.173, 18.222], [3.177, 7.446, 18.704], [8.521, 2.221, 22.014], [0.785, 0.47, 23.776], [7.407, 7.47, 22.305], [6.552, 7.526, 16.13], [3.593, 7.468, 23.829], [9.992, 9.219, 23.413], [5.834, 5.71, 19.701], [8.52, 9.222, 22.027], [3.265, 5.718, 22.013], [8.495, 0.57, 18.604], [0.748, 2.219, 21.821], [4.403, 2.279, 18.106], [7.15, 0.414, 20.197], [0.739, 5.722, 21.824], [3.272, 2.217, 22.02], [6.034, 3.974, 23.777], [5.741, 2.216, 19.662], [3.594, 0.466, 23.833], [5.861, 9.14, 19.69], [9.797, 5.338, 17.844], [9.866, 0.51, 20.097], [1.918, 5.852, 18.25], [7.408, 0.471, 22.31], [1.896, 7.494, 20.237], [8.519, 5.721, 22.023], [6.033, 7.464, 23.772], [7.268, 7.982, 14.197], [7.404, 3.971, 22.304], [3.181, 0.515, 18.317], [4.74, 2.218, 23.409], [4.112, 0.289, 16.368], [5.994, 2.224, 21.826], [5.955, 3.998, 15.552], [0.784, 7.47, 23.786], [5.994, 9.214, 21.819], [2.156, 3.968, 22.304], [2.157, 0.467, 22.306], [5.548, 5.634, 16.299], [8.997, 0.62, 13.568], [5.629, 9.484, 16.329], [0.599, 4.854, 9.5], [1.718, 3.769, 11.73], [5.926, 6.447, 13.906], [4.221, 2.485, 15.214], [4.647, 8.719, 17.968], [5.789, 10.484, 12.062], [3.601, 10.17, 12.466], [1.909, 2.12, 18.191], [9.185, 7.213, 14.541], [8.474, 7.503, 17.793], [1.262, 5.469, 16.0], [6.946, 9.743, 17.924], [6.978, 5.387, 17.966], [3.692, 6.689, 12.595], [7.238, 9.816, 15.009]]}, "structure_after_r2SCAN": {"cell_angstrom": [10.5, 10.5, 29.0], "elements": "Si O O O O O O Si O Si O O Si O Si Si O O O O O O O Si O Si Si Si O Si O O Si O Si O O O Si Si O O O O O O Si Si O O O O O O Si Si O O O O O Si Si O O O O Si O Si O Si Hf O O Hf O O Hf Hf Hf O O Hf O O Hf O O O O O O Hf Hf O O Hf O O O O O O O O Hf O O Hf O O Hf Hf O O Hf O O O O O O Hf O Hf O O O Hf O O O Hf Hf Hf Hf O O O O O Hf Hf Zr Sr Zr Sr O O Sr O O Sr O O Sr Sr O O O O", "tags": "111010101010111010011001010101100011111010010110000111001101001101000001211112221112221121212212111211121112221221221211222121111212212121212222111111111111111111", "positions_angstrom": [[8.299, 4.379, 11.695], [2.901, 6.404, 10.057], [4.98, 5.462, 17.817], [4.388, 4.452, 6.047], [8.497, 5.42, 12.906], [7.135, 4.186, 5.98], [9.854, 3.915, 11.416], [8.097, 5.47, 6.355], [7.454, 2.977, 11.815], [2.338, 1.19, 5.791], [6.136, 1.41, 9.778], [5.652, 2.505, 7.424], [5.52, 8.016, 9.596], [7.755, 5.255, 10.43], [0.552, 3.515, 12.53], [0.326, 8.301, 8.416], [7.887, 8.522, 12.077], [5.387, 7.601, 8.024], [7.51, 8.94, 6.958], [8.252, 0.571, 10.908], [4.038, 3.837, 16.052], [2.685, 3.723, 7.759], [7.8, 0.941, 7.548], [9.972, 6.113, 13.235], [9.202, 10.196, 5.402], [7.477, 1.955, 10.524], [0.176, 9.542, 5.734], [4.668, 6.859, 13.808], [9.549, 5.746, 5.654], [3.35, 2.924, 11.256], [0.538, 4.904, 13.505], [5.148, 8.707, 5.763], [6.307, 1.23, 8.196], [0.181, 9.492, 7.348], [2.711, 8.045, 10.011], [5.113, 8.421, 13.923], [10.105, 8.308, 9.841], [4.147, 8.784, 10.096], [7.447, 4.58, 8.996], [5.132, 10.328, 6.019], [0.278, 2.253, 13.383], [1.743, 5.409, 5.819], [5.978, 4.854, 8.261], [10.512, 6.854, 11.887], [0.517, 6.892, 7.626], [3.3, 2.15, 9.78], [4.15, 5.887, 11.066], [0.481, 6.482, 6.052], [0.49, 7.967, 5.266], [2.345, 2.781, 5.334], [3.814, 0.568, 5.474], [6.722, 9.035, 9.869], [1.94, 8.493, 8.707], [0.846, 2.706, 9.109], [2.765, 4.144, 6.189], [6.256, 7.944, 6.694], [7.908, 3.028, 9.289], [5.467, 6.638, 10.463], [8.501, 5.274, 7.931], [3.79, 2.0, 12.456], [6.557, 0.323, 5.356], [7.849, 10.387, 6.287], [7.196, 9.749, 11.299], [1.873, 8.564, 11.278], [1.267, 0.123, 5.162], [4.281, 4.289, 11.016], [5.297, 0.058, 7.645], [2.272, 2.344, 8.504], [1.971, 1.234, 7.375], [5.749, 4.013, 6.87], [7.004, 6.656, 6.075], [0.214, 8.432, 11.438], [10.546, 1.858, 23.001], [5.175, 0.015, 19.361], [7.748, 3.657, 19.755], [0.971, 5.354, 19.266], [10.2, 1.848, 17.708], [4.148, 3.607, 23.428], [2.706, 7.106, 21.906], [5.296, 5.355, 22.994], [3.803, 3.548, 18.12], [10.499, 7.084, 19.218], [5.239, 3.614, 19.541], [10.544, 5.357, 23.01], [6.546, 5.356, 21.409], [6.588, 0.105, 23.375], [1.105, 1.859, 19.296], [2.447, 3.57, 19.715], [9.396, 7.109, 23.436], [10.354, 9.583, 12.4], [9.4, 0.114, 23.436], [2.454, 0.154, 19.69], [9.397, 3.606, 23.431], [5.295, 8.853, 23.0], [1.005, 8.868, 19.223], [1.296, 8.851, 21.424], [7.71, 1.852, 17.814], [9.004, 3.54, 18.104], [10.391, 3.602, 19.594], [1.339, 3.609, 23.374], [5.127, 7.097, 19.744], [3.999, 6.31, 15.144], [10.234, 9.21, 17.599], [3.824, 8.854, 21.612], [7.652, 7.116, 19.583], [2.561, 8.817, 17.846], [3.702, 7.085, 18.338], [9.075, 1.859, 21.612], [1.34, 0.108, 23.374], [7.961, 7.108, 21.903], [6.819, 7.112, 15.747], [4.148, 7.106, 23.427], [10.547, 8.857, 23.011], [6.418, 5.378, 19.321], [9.074, 8.86, 21.625], [3.82, 5.356, 21.611], [9.039, 0.192, 18.215], [1.302, 1.856, 21.419], [4.974, 1.888, 17.736], [7.696, 0.063, 19.794], [1.294, 5.36, 21.422], [3.827, 1.855, 21.618], [6.589, 3.612, 23.375], [6.323, 1.827, 19.28], [4.148, 0.104, 23.431], [6.384, 8.785, 19.329], [10.342, 4.946, 17.392], [10.417, 0.15, 19.682], [2.479, 5.424, 17.862], [7.962, 0.109, 21.908], [2.403, 7.11, 19.829], [9.073, 5.359, 21.621], [6.588, 7.102, 23.37], [7.519, 7.593, 13.862], [7.959, 3.609, 21.902], [3.708, 0.157, 17.971], [5.295, 1.856, 23.007], [4.54, -0.064, 15.945], [6.549, 1.862, 21.424], [6.686, 3.654, 15.062], [1.338, 7.108, 23.384], [6.549, 8.852, 21.417], [2.71, 3.605, 21.902], [2.711, 0.105, 21.904], [5.904, 5.12, 15.931], [9.105, 0.547, 13.624], [6.039, 9.109, 16.021], [0.681, 4.892, 9.528], [1.881, 3.661, 11.588], [6.071, 6.107, 13.486], [5.001, 2.08, 14.895], [5.074, 8.476, 17.672], [6.085, 10.496, 12.131], [3.848, 10.06, 12.533], [2.48, 1.85, 17.734], [9.52, 7.092, 14.401], [8.985, 7.113, 17.315], [1.91, 4.915, 15.674], [7.439, 9.369, 17.539], [7.469, 4.97, 17.519], [3.717, 6.559, 12.475], [7.599, 9.422, 14.69]]}, "run_times": ["melt and quench of 2 cells with the learned potential PET-MAD, 64 runs (162 atoms): 3,407 to 6,170 s each on 4 vCPUs (AMD EPYC).", "r²SCAN relaxation, 128 runs (162 atoms): 111 to 1,262 s each on 16 vCPUs (AMD EPYC, Intel Xeon).", "HSE06 single point, 4 runs (162 atoms): 439 to 702 s each on 16 vCPUs (AMD EPYC)."]}